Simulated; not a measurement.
{"property": "adsorption energy", "adsorbate": "H2O2", "adsorbate_name": "hydrogen peroxide", "adsorbate_formula": "H2O2", "surface": "bare CoSi₂(111), ending in a Si–Co–Si trilayer", "series": ["Adsorption of oxidants on bare CoSi₂(111), ending in a Si–Co–Si trilayer, changing the oxidant", "Adsorption of H2O2 on bare silicides and aluminides, changing the compound"], "definition": "The energy of the slab with one adsorbate, less those of the relaxed clean slab and the free adsorbate, so that a negative one means binding. It has no zero-point, thermal or spin–orbit term.", "method": "Plane-wave PAW DFT, with a dipole correction and Gaussian smearing of 0.2 eV, extrapolated to none. r²SCAN+rVV10 relaxed the slabs at a cutoff of 570 eV with a shifted 3×3 mesh. rev-vdW-DF2, vdW-DF2 and RPBE each relaxed the lowest structure and its references again, with no search of its own (so a looser form may be lower in it) and with the slab scaled to its own lattice, at 510 eV (570 for vdW-DF2). The free adsorbate is in a box, at Γ with 0.01 eV of smearing. The DFT code's cutoffs are the middle of a smooth edge, and its single points have its search for lower electronic states. The slab's runs have no spin.", "slab": "The slab was cut from the bulk crystal, with 3 Si–Co–Si trilayers. The lowest is held at the bulk's places. Its cell has 54 Si and 27 Co, and one adsorbate on one side, which is 0.91 per nm².", "search": "The learned potential PET-MAD with D3 and another learned potential proposed poses from 208 starts and 48 further moves. DFT took a few steps in 18 trials, and went on to relax 9. The search was for the whole molecule, and didn't look for its reactions, whose products may lie much lower. Starts were put in contact, so a barrier may lie between the gas and a structure here.", "known_errors": "This sort of face wasn't checked against measurements. On others r²SCAN+rVV10 mostly bound small adsorbates too strongly, with mean errors of 23% for atoms, radicals and CO on bare metals, 31% for other molecules there and 41% on bare conducting compounds. Against the RPA on its own structures, on Cu, Ru, Mo and TiN, r²SCAN+rVV10 bound molecules more strongly by 0.42 eV on average (44%, in 38 cases), and atoms and radicals by 0.45 eV (12%, in 17). rev-vdW-DF2 did so by 21% and 13%. In 70 random cases, two searches that were at least as thorough as this one differed by over 0.05 eV in five (by up to 1.2 eV, or about 50%), and in a sixth only one of them found a minimum with the molecule whole. So a lower structure is missed in a few per cent or more. In 25 cases, 1.3 to 2 times the area moved the energy by 0.02 eV on average (1%), and 0.19 at most. On ten metallic faces two more held layers moved CO's and O's energies by 0.06 eV on average (2%), and by 0.13 at most.", "adsorption_energy_eV": {"r²SCAN+rVV10": -0.34, "rev-vdW-DF2": null, "vdW-DF2": null, "RPBE": null}, "why_null": {"rev-vdW-DF2": "It didn't keep this form in that functional. It is split into OH (bonded to the surface's Co and Si) and OH (bonded to the surface's Si). Within the adsorbate 1 O–O bond opened.", "vdW-DF2": "It didn't keep this form in that functional. It is split into 2 × OH (bonded to the surface's Si). Within the adsorbate 1 O–O bond opened.", "RPBE": "It didn't keep this form in that functional. It is split into OH (bonded to the surface's Si) and OH (bonded to the surface's Co and Si). Within the adsorbate 1 O–O bond opened. Within the slab 2 Si–Si and 1 Co–Si bonds opened."}, "lower_product_from_another_start": {"about": "So in r²SCAN+rVV10 the whole adsorbate is at best metastable. The barrier to this wasn't calculated and may be high, and other products may lie lower.", "binding": "It is split into OH (bonded to the surface's Si) and OH (bonded to the surface's Co and Si). Within the adsorbate 1 O–O bond opened.", "energy_from_the_same_zero_eV": {"r²SCAN+rVV10": -5.66, "rev-vdW-DF2": -5.15, "vdW-DF2": -5.13, "RPBE": -4.55}}, "in_r²SCAN+rVV10": {"geometry": {"about": "A bond here is a distance within 0.4 Å of the sum of two covalent radii, or 0.3 Å with H.", "binding": "1 of its O is bonded to 1 Co of the surface.", "bonds_to_the_surface": {"adsorbate O (which had bonds to 1 H and 1 O) to surface Co": {"ang": [2.1], "bond_index_ICOBI": [0.18]}}, "height_of_its_lowest_O_over_the_outermost_Si_ang": 1.77, "its_most_changed_bonds_free_and_adsorbed_ang": {"O–O": [[1.451, 1.477]], "O–H": [[0.966, 0.98], [0.965, 0.973]]}, "angles_free_and_adsorbed_deg": {"at its bonded O": [[100.2], [101.6]]}, "largest_move_in_the_slab_but_for_H_ang": {"Co": 0.31}, "shortest_distance_to_its_periodic_images_ang": 9.11}, "parts_of_the_energy_eV": {"straining_the_slab": 0.36, "straining_the_adsorbate": 0.03, "joining_the_two_in_those_shapes": -0.73}, "rVV10's_term_within_the_whole_eV": -0.18, "bader_charges_e": {"net_on_the_adsorbate's_atoms": -0.04, "at_its_closest_bonds_before_and_after": {"adsorbate O (which had bonds to 1 H and 1 O)": [-0.57, -0.65], "surface Co": [-1.02, -0.51]}}, "dipole_of_the_free_adsorbate_debye": 1.75, "work_function_clean_and_covered_eV": [5.33, 5.11], "d_band_centre_of_the_clean_site_from_the_fermi_level_eV": {"Co": -1.28}, "vibrations": {"about": "Harmonic and unscaled. The slab is fixed but for atoms bonded to the adsorbate (unless 6.5 or more times as heavy as their partner), so some modes are partly the slab's. The zero-point change is with all of it fixed. The adsorbed list has only modes with over 12% of their kinetic energy on the adsorbate. Modes against the surface are rough, and those under 100 cm⁻¹ aren't listed.", "free_per_cm": [3758, 3757, 1439, 1333, 942, 377], "adsorbed_per_cm": [3636, 3498, 1390, 1279, 723, 561, 329, 296, 175, 144, 127], "change_of_zero_point_energy_on_adsorption_eV": 0.03}, "structure": {"about": "In Å, from the slab's nearest atom, with z along the outward normal.", "cell_ang": [[11.259, 0.0, 0.0], [-5.629, 9.75, 0.0], [0.0, 0.0, 25.0]], "adsorbate": ["O -0.08 -0.06 2.10", "O 0.98 0.60 2.90", "H -0.03 -0.98 2.43", "H 1.75 0.52 2.30"], "nearest_atoms_of_the_slab": ["Co 0.00 0.00 0.00", "Si 1.98 -1.17 0.29", "Si -2.00 -1.15 0.32", "Si -0.01 2.30 0.32", "Si 3.77 2.19 0.33", "Co 3.75 0.01 -0.29", "Si 1.85 1.07 -1.06", "Si -0.01 -2.15 -1.06", "Co 1.88 3.25 -0.32", "Si -1.86 1.06 -1.05"]}}, "orbital_levels_from_the_vacuum_eV": {"about": "An empty level within 1.2 eV of the vacuum is left out.", "r²SCAN+rVV10": {"free_adsorbate": {"highest_filled": -6.84}}}, "runs_below": "They are those on the slab with its adsorbate, and any that ran out of memory. The references' had like inputs, and are left out with their warnings. The first steps were stopped after six on purpose, which the DFT code can call a failure.", "run_times": ["relaxations with a learned potential, and not DFT (85 atoms): 12 s on one shared H100.", "search for poses with the learned potential PET-MAD-S 1.6.0 and D3 (85 atoms): 1,743 s on 16 vCPUs (AMD EPYC).", "r²SCAN+rVV10 first steps from several poses in the DFT code, 5 runs (85 atoms): 587 to 1,474 s each on 8 vCPUs (AMD EPYC, Intel Xeon).", "r²SCAN+rVV10 relaxation, 8 runs (85 atoms): 200 to 1,628 s each on 8 vCPUs (AMD EPYC, Intel Xeon).", "r²SCAN+rVV10 forces at displaced structures, for vibrations, in the DFT code (85 atoms): 3,851 s on 8 vCPUs (Intel Xeon).", "r²SCAN+rVV10 single point, 2 runs (85 atoms): 196 to 1,099 s each on 8 vCPUs (AMD EPYC, Intel Xeon).", "rev-vdW-DF2 relaxation, 2 runs (85 atoms): 453 to 490 s each on 8 vCPUs (AMD EPYC, Intel Xeon).", "rev-vdW-DF2 single point, 2 runs (85 atoms): 95 to 110 s each on 8 vCPUs (AMD EPYC).", "vdW-DF2 relaxation, 2 runs (85 atoms): 425 to 1,322 s each on 8 vCPUs (AMD EPYC).", "vdW-DF2 single point, 2 runs (85 atoms): 87 to 128 s each on 8 vCPUs (AMD EPYC).", "RPBE relaxation, 2 runs (85 atoms): 199 to 1,102 s each on 8 vCPUs (AMD EPYC).", "RPBE single point, 2 runs (85 atoms): 55 to 61 s each on 8 vCPUs (AMD EPYC)."]}